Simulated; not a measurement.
{"formula": "SiC", "crystal": "4H-SiC", "space_group": "P6_3mc", "property": "how much a point defect lowers the lattice thermal conductivity", "of": {"defect": "Sn on C's site", "site": "2b (0.3333, 0.6667, 0.4381)", "charge": 2, "unpaired_electrons": 0, "guest's_distance_from_that_site_in_r²SCAN_Å": 0.07, "masses_amu": {"Sn": 118.7, "C": 12.0}, "1e20_per_cm3_as_percent_of_the_atoms": 0.1}, "series": ["Defects on C's site in 4H-SiC, at a charge of +2, as scatterers of heat", "Sn on C's site in 4H-SiC, at each charge, as a scatterer of heat", "Sn on C's site in different crystals, at a charge of +2, as a scatterer of heat"], "method": {"programs": "VASP 6.6.1 for the forces, phono3py 4.13 for three-phonon scattering and the Boltzmann equation, FourPhonon 1.3 for four-phonon scattering, and our own scripts for the sum over the three lowest branches, isotope scattering (by Tamura's formula), relaxations, force constants and T-matrix", "steps": ["The defect's spin and starting structure were taken from a separate search of ours in VASP, among several structures. By that search's energies in r²SCAN, set against HSE06's band edges, this is its stable charge for Fermi levels from 0.28 to 0.57 eV above the valence-band top, in a gap of 3.14 eV.", "It was relaxed in r²SCAN in supercells of 72 and 256 sites, and from r²SCAN's structure in HSE06 and in PBEsol in 72, each at that method's own lattice constants, in a uniform background charge. Since one k-point can distort a defect in the small supercell, r²SCAN relaxed it there with 3 symmetric ones, and the force that one alone then leaves was taken out of the other two methods' relaxations. Its distances and stretching constants are given for the large supercell in r²SCAN, and for the small one in the other two.", "In each of those, force constants were calculated for the guest and its first neighbours, and for any far-moved or spin-bearing atoms and their neighbours, by moves of ±0.02 Å, with symmetry used for equivalent atoms. HSE06 and PBEsol take the change from the small supercell to the large one from r²SCAN. Further out, to about 8 Å, the change in the force constants comes from the defect's strain and the pure crystal's third-order constants.", "Each phonon's rate of scattering is the T-matrix's, which holds to all orders for one defect in an endless crystal (after Mingo and others, 2010). It's averaged over the defect's orientations, multiplied by the concentration, and added to the phonon's other rates. A rate that is given for a frequency is a weighted mean over the phonons within about 12% of it, each scaled to it as the fourth power (or within about 20% and as the square, for the pure crystal's). So near a sharp resonance it can be far from the rate at that very frequency. Mass and bonds interfere, so their separate parts don't add up to the whole. A resonance here is a frequency at which one scattering channel's phase shift rises through an odd multiple of π/2, where that channel scatters as strongly as it can. It may be sharp or very broad, and is counted only if the shift goes on by at least 0.1π before it falls back. The shifts are found with the crystal's spectrum smoothed over about 0.2% of its highest frequency, so a resonance that needs a sharper feature of that spectrum, such as a flat band's edge, isn't counted. In 200 tests on coarser grids of frequencies and wavevectors, 96% gave the same result within 3%. In the others the lowest resonance moved by up to 60%, or was found on only one grid.", "The pure crystal was relaxed in each method, at 0 K and with no thermal expansion. HSE06's was relaxed in r²SCAN with the hybrid's change in the forces and stress added, as found in a supercell of 72 atoms.", "Its harmonic force constants come from moving each atom by ±0.02 Å, in r²SCAN in a supercell of 256 atoms. HSE06's and PBEsol's are those, plus the method's own difference from r²SCAN in 72 atoms. Each supercell has one k-point, away from Γ, and a cutoff of 420 eV. The dipoles' long-range part has VASP's Born charges in PBEsol, and the electronic permittivity in r²SCAN from our DFT code. It's multiplied by 1.02 in HSE06 and 0.92 in PBEsol, as fitted to their distant force constants.", "Its third- and fourth-order constants were fitted to the forces in small, randomly shaken supercells, in r²SCAN and in PBEsol. HSE06 has no fit of its own. It takes r²SCAN's, with the third order multiplied by 1.03, the ratio of the two methods' cubic forces in one shaken supercell.", "The conductivity is the lattice's alone, with three-phonon, four-phonon and natural isotope scattering, and is a mean over directions unless one is named. Relaxation times were summed over a mesh of 3,703 wavevectors, except in the three lowest branches, which our own script summed over 6,000 distinct ones that crowd towards Γ. There the three- and four-phonon rates are interpolated, with the three-phonon ones near Γ calculated on meshes two and four times as fine. For longer waves than were calculated, both are taken to fall as the square of the frequency. What the full solution of the Boltzmann equation adds to the relaxation times' result was taken from a mesh of 1,125 wavevectors, and the tunnelling between branches was added."], "known_error": "This method missed our pass mark against measurements at 300 K. For 11 impurities that give few free carriers, r²SCAN's added thermal resistivity is typically off by a factor of 1.6, either way, where the mark was 1.5. The worst three are off by 2.5 to 3, and the conductivity itself typically by 22%. Of 21 pairs of their samples that differ clearly, 15 are in the right order. A twelfth impurity gave no result. It's much worse for dopants that give free carriers. For five in Si, 3C-SiC and GaN, the measured added resistivity is typically four times r²SCAN's, and can be far more, probably because the carriers' own scattering is left out. So these values aren't those of a crystal with that many free carriers. The change in the force constants is cut off beyond the nearest atoms, in every method alike. Against r²SCAN's own forces for a frozen sound wave, on ten dopants, that put the bonds' part of the scattering off by about 10% in the middle of the acoustic band, and by a typical factor of 1.5 (2.7 at worst) at the lowest frequencies tested, either way. Against published calculations of 12 defects, r²SCAN's added resistivity is within 40% for nine. For three shallow dopants it's about two to four times smaller than theirs, which we haven't explained."}, "results": {"r²SCAN": {"mean_conductivity_at_300_K_without_free_carriers_W_per_m_K": {"pure": 412, "1e17 per cm³": 406, "1e18 per cm³": 369, "1e19 per cm³": 246, "1e20 per cm³": 95.9, "1e21 per cm³": 26.5}, "defects_per_cm3_that_lower_it_by": {"a tenth": 9.3e+17, "half": 1.8e+19}, "with_1e20_defects_per_cm3": {"fall_at_300_K_percent": 77, "added_thermal_resistivity_at_300_K_m_K_per_kW": 8.0, "conductivity_at_300_K_with_part_of_the_scattering_W_per_m_K": {"the change of mass alone": 146, "the change of the bonds alone": 127}, "other_conductivities_W_per_m_K": {"across c, at 300 K": {"pure": 438, "with_defects": 95.9}, "along c, at 300 K": {"pure": 360, "with_defects": 96.0}, "at 200 K": {"pure": 898, "with_defects": 134}, "at 400 K": {"pure": 260, "with_defects": 78.8}, "at 600 K": {"pure": 150, "with_defects": 60.5}, "with boundaries that limit free paths to 20 nm, at 300 K": {"pure": 32.1, "with_defects": 21.2}, "with boundaries that limit free paths to 100 nm, at 300 K": {"pure": 93.8, "with_defects": 38.1}, "with boundaries that limit free paths to 1000 nm, at 300 K": {"pure": 233, "with_defects": 53.7}}, "below_which_half_of_the_heat_is_carried_by_relaxation_times_at_300_K": {"frequency_THz": {"pure": 5.1}, "free_path_nm": {"pure": 700}}, "mean_scattering_rates_of_phonons_at_300_K_per_ns": {"2 THz": {"by_the_defects": 6.0, "by_their_mass_alone": 1.3, "by_their_bonds_alone": 2.3, "in_the_pure_crystal": 1.9}, "3 THz": {"by_the_defects": 410, "by_their_mass_alone": 11, "by_their_bonds_alone": 15, "in_the_pure_crystal": 6.6}, "4 THz": {"by_the_defects": 390, "by_their_mass_alone": 78, "by_their_bonds_alone": 70, "in_the_pure_crystal": 6.6}, "6 THz": {"by_the_defects": 220, "by_their_mass_alone": 310, "by_their_bonds_alone": 310, "in_the_pure_crystal": 22}, "8 THz": {"by_the_defects": 200, "by_their_mass_alone": 79, "by_their_bonds_alone": 230, "in_the_pure_crystal": 30}, "12 THz": {"by_the_defects": 140, "by_their_mass_alone": 76, "by_their_bonds_alone": 140, "in_the_pure_crystal": 100}}}, "lowest_resonance": {"frequency_THz": 2.9}, "the_guest's_neighbours": [{"to": "1 Si", "distance_Å": 2.3, "stretching_constant_eV_per_Å2": 17.6}, {"to": "1 Si", "distance_Å": 2.31, "stretching_constant_eV_per_Å2": 15.5}, {"to": "1 Si", "distance_Å": 2.33, "stretching_constant_eV_per_Å2": 12.9}, {"to": "1 Si", "distance_Å": 2.42, "stretching_constant_eV_per_Å2": 8.2}], "C's_neighbours_in_the_pure_crystal": [{"to": "3 Si", "distance_Å": 1.88, "stretching_constant_eV_per_Å2": 10.3}, {"to": "1 Si", "distance_Å": 1.89, "stretching_constant_eV_per_Å2": 9.6}], "principal_stiffnesses_against_moving_that_atom_alone_eV_per_Å2": {"Sn": [13.0, 22.8, 26.4], "C in the pure crystal": [25.0, 25.5, 25.5]}}, "HSE06": {"no_result": "Relaxed in HSE06 with one k-point, an atom moved 0.12 Å from its place in r²SCAN. But with the effect of 3 symmetric k-points added, as found in r²SCAN, the structure that it reached lies 0.188 eV above its unrelaxed start. This defect's state depends on the k-points, though, and the symmetric ones can then hide a real distortion. So we can't tell whether that move is real, and no values are given."}, "PBEsol": {"no_result": "By the symmetry of its structure in PBEsol, some of the guest's principal stiffnesses should be equal, but they came out 11% apart. So the force constants that PBEsol takes from r²SCAN don't fit that structure, and no values are given."}}, "agreement": "Fewer than two methods gave a result, so there's nothing to compare.", "structure": {"host": {"cell_in_Å": {"r²SCAN": {"a": 3.076, "c": 10.071}, "HSE06": {"a": 3.069, "c": 10.048}, "PBEsol": {"a": 3.079, "c": 10.08}}, "sites_in_r²SCAN": [["Si", "2a", 0.0, 0.0, 0.0], ["Si", "2b", 0.3333, 0.6667, 0.25], ["C", "2a", 0.0, 0.0, 0.1874], ["C", "2b", 0.3333, 0.6667, 0.4381]], "starting_structure": "a calculated one from the Alexandria database"}, "the_guest's_place_in_r²SCAN_as_fractions_of_the_cell": [0.32, 0.657, 0.432], "nearby_atoms_in_r²SCAN_in_Å_from_the_guest_with_x_along_a_and_y_in_the_plane_of_a_and_b": [["Sn", 0.0, 0.0, 0.0], ["Si", 0.01, 0.02, -2.3], ["Si", 0.09, -2.14, 0.86], ["Si", -1.8, 1.19, 0.87], ["Si", 1.93, 1.15, 0.91], ["C", -3.05, 0.04, 0.05], ["C", -1.52, -2.69, 0.05], ["C", 3.1, 0.02, 0.05], ["C", 1.57, 2.73, 0.05], ["C", 0.03, -1.82, -2.59], ["C", -1.57, 0.95, -2.59], ["C", 1.61, 0.94, -2.58], ["C", 1.63, -2.74, 0.05], ["C", -1.56, 2.8, 0.05], ["C", 0.04, -1.81, 2.68], ["C", -1.55, 0.95, 2.67], ["C", 1.59, 0.93, 2.67]]}, "notes": {"on all the methods": ["These values are for this defect alone, spread at random, with no clusters or precipitates. The higher concentrations may be far more than the crystal can dissolve.", "A charged defect comes with free carriers or with other defects that balance its charge, and their own scattering is left out, as is any heat that carriers conduct. For a shallow dopant, the free carriers can scatter more than the dopant does.", "The charge's pull on the ions is included only within the supercell. In 16 tests in r²SCAN, carrying it on to 11 Å by Coulomb's law typically raised the added resistivity by about 10% (from −4 to +21%), so it's probably a little low here, unless other charges screen that pull. The rates at the lowest frequencies typically rose by half, and at most nearly threefold, while some others fell. In 56 more tests it moved the lowest resonance by over 10% in about a tenth, and at most by a factor of two.", "Spin–orbit coupling is left out.", "In r²SCAN, the added resistivity at 1e20 per cm³ changes by 5.2% without the finest mesh of wavevectors, by relaxation times.", "The pure crystal's own force constants and scattering rates were calculated once beforehand, in 392 core-hours, which the runs below leave out.", "VASP prints its BRMIX warning once in a charged cell's first, rough run, since that starts from neutral atoms' density. That one is harmless."]}, "run_times": ["r²SCAN relaxation in VASP, 6 runs (72 to 256 atoms): 89 to 2,948 s each on 32 vCPUs (AMD EPYC, Intel Xeon).", "r²SCAN relaxation in VASP, 2 runs (72 atoms): 58 to 82 s each on 16 vCPUs (AMD EPYC, Intel Xeon).", "r²SCAN force constants in VASP, 2 runs (72 atoms): 2,199 to 3,075 s each on 16 vCPUs (AMD EPYC, Intel Xeon).", "the change in the force constants, and the supercell's stability, 6 runs: 1 to 2 s each on 4 vCPUs (AMD EPYC, Intel Xeon).", "r²SCAN force constants in VASP, 17 runs (256 atoms): 1,233 to 3,516 s each on 32 vCPUs (AMD EPYC, Intel Xeon).", "the T-matrix, and the Boltzmann equation in phono3py, 3 runs: 258 to 417 s each on 16 vCPUs (AMD EPYC, Intel Xeon).", "the scattering's phase shifts, for any resonances, 3 runs: 75 to 99 s each on 16 vCPUs (AMD EPYC, Intel Xeon).", "HSE06 relaxation in VASP, 3 runs (72 atoms): 177 to 1,516 s each on 16 vCPUs (AMD EPYC, Intel Xeon).", "HSE06 force constants in VASP, 4 runs (72 atoms): 902 to 2,510 s each on 16 vCPUs (AMD EPYC, Intel Xeon).", "PBEsol relaxation in VASP, 3 runs (72 atoms): 102 to 368 s each on 16 vCPUs (AMD EPYC).", "PBEsol force constants in VASP, 2 runs (72 atoms): 616 to 1,176 s each on 16 vCPUs (AMD EPYC, Intel Xeon)."]}